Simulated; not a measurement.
{"formula": "SrNiZn2", "space_group": "R-3m", "property": "Bader charges", "method": {"name": "r²SCAN, with Bader's analysis of the density", "program": "our DFT code", "known_error": "In our tests on over 100 crystals, our DFT code's and VASP's mean charges of an element differed by 0.01 e in the median, and by about 0.3 e at most, in perchlorates, where our DFT code's match a calculation with all the electrons."}, "notes": ["A Bader charge is not an oxidation state: in a salt it's usually smaller, and in an alloy it also counts how the atoms share the space.", "Our own script averages the atoms' charges, and gives any maximum of the density on a bond between two like atoms of a non-metal or metalloid to those atoms.", "Electrons between the atoms, as in an electride, count as an atom's unless the density has a maximum there."], "caution": "The crystal's structure or ground state is in some doubt; see the notes after the results.", "values": {"mean_charges_e": {"Sr": 1.35, "Ni": -0.69, "Zn": -0.33}, "mean_basin_volumes_Å3": {"Sr": 21.5, "Ni": 21.4, "Zn": 20.0}}, "structure": {"cell": {"a": 4.202, "c": 16.268}, "sites": [["Sr", "3a", 0, 0, 0], ["Ni", "3b", 0, 0, 0.5], ["Zn", "6c", 0, 0, 0.1924]], "relaxed_in": "r²SCAN", "starting_structure": "a calculated one from the Alexandria database"}, "ground_state": {"method": "r²SCAN", "program": "our DFT code", "energy_above_hull_meV_per_atom": 26, "magnetic_order": "none"}, "notes_on_the_results": {"notes": ["The remaining notes are on the crystal's structure and ground state.", "Another structure of this formula, one from OQMD in space group Cmcm, lies 8 meV per atom below the crystal."]}, "run_times": {"this_property": ["Our DFT code, r²SCAN single point with Bader charges (4 atoms, 2,560 k-points): 13 s on 4 vCPUs (AMD EPYC)."]}}